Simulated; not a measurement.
{"formula": "Mg2InBi2", "space_group": "P4/mbm", "property": "electric field gradients and quadrupole couplings", "method": {"name": "r²SCAN+rVV10", "program": "dft", "known_error": "In our tests on 74 crystals, 83 quadrupole couplings of various elements lay typically 10% from the measured ones, and within 25% four times in five, though small ones can be far off."}, "notes": ["The gradients are for atoms at rest. Vzz is the tensor's principal value of largest size. A coupling is the size of eQVzz/h, for the isotope's tabulated quadrupole moment Q (Stone, IAEA, INDC(NDS)-0833, 2021, and for Bi arXiv:2503.19488). The gradients are calculated with harder PAW data than usual, which can change the gradients at elements other than Bi by about a tenth.", "Spin–orbit coupling is left out, which can move the gradients at and beside In and Bi. In our tests it moved some heavy elements' by next to nothing, and Bi's in Bi₂Se₃ by over half."], "caution": "Some of these results are doubtful; see the notes after them.", "values": {"sites": {"Mg": {"Vzz_1e21_V_per_m2": -0.49, "asymmetry": 0.45, "isotope": "25Mg", "quadrupole_coupling_size_MHz": 2.37, "highest_NQR_line_MHz": 0.686}, "In": {"Vzz_1e21_V_per_m2": 2.59, "asymmetry": 0.0, "isotope": "115In", "quadrupole_coupling_size_MHz": 48.3, "highest_NQR_line_MHz": 8.05}, "Bi": {"Vzz_1e21_V_per_m2": 48.9, "asymmetry": 0.48, "Vzz_axis": "along c", "isotope": "209Bi", "quadrupole_coupling_size_MHz": 499, "highest_NQR_line_MHz": 81.6}}}, "structure": {"cell": {"a": 8.776, "c": 3.498}, "sites": [["Mg", "4g", 0.1314, 0.6314, 0], ["In", "2a", 0, 0, 0], ["Bi", "4h", 0.3346, 0.8346, 0.5]], "relaxed_in": "r²SCAN+rVV10", "starting_structure": "a calculated one from the Alexandria database"}, "ground_state": {"method": "r²SCAN+rVV10", "program": "dft", "energy_above_hull_meV_per_atom": 148, "magnetic_order": "none"}, "notes_on_the_results": {"notes": ["By Löwdin's projections, Bi's p orbital along the axis of Vzz holds 1.14 electrons, and the two across it 1.42 each on average. These counts move charge from anions to cations, so they compare only between sites with like neighbours, and to about 0.03 electron. In our tests such counts followed large changes of a gradient, but not always those of about 10%.", "At Mg and In, a coarser mesh of k-points may change the gradient by up to a quarter, or by 0.04 × 10²¹ V/m² where it is small."]}, "run_times": {"this_property": ["r²SCAN+rVV10 single point with electric field gradients, 2 runs (10 atoms, 800 eV cutoff): 27 s (650 k-points) and 80 s (1,470 k-points) on 16 vCPUs (Intel Xeon).", "r²SCAN+rVV10 single point (10 atoms, 350 k-points): 82 s on 4 vCPUs (Intel Xeon).", "Together these used 34 vCPU-minutes."]}}